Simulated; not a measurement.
{"fragment": "CH3O", "formula": "CH3O", "covered_by": "Cl*, 6 in the cell, or 5.9 a nm²", "face": "Ru(0001)", "about": "Part of a network of reactions for the thermal atomic layer deposition of Ru on itself. The slab was cut from the crystal at rev-vdW-DF2's lattice (a = 2.711, c = 4.276 Å), and is 6.4 Å thick, with its lowest 50% of atoms held. In rev-vdW-DF2's tests of this slab with Cl, CO and an adatom, a finer k-mesh than the energies' moved an energy of adsorption by up to 0.01 eV (0.5%), a wider cell (where the site was the same) by 0.01 eV (0.6%), and more held layers by 0.07 eV (3.3%), where the percentages are of those energies' mean size.", "method": "Plane-wave PAW DFT in our DFT code. rev-vdW-DF2 made the structures and vibrations, from starts that learned potentials proposed, and r²SCAN+rVV10, optB88-vdW and RPBE are single points on those structures. optB88-vdW is close kin to rev-vdW-DF2, so their agreement shows little. RPBE has no dispersion, so it binds large fragments too weakly, to the slab and to each other. A star marks what is adsorbed. Energies are electronic, with no zero-point energy unless they say so. PET-MAD ran with D3 dispersion. The slab is Ru64, with its lowest 32 atoms held, in a cell of 1.02 nm² by 22.5 Å, with a dipole correction. Its k-mesh is 2×2 shifted for structures and 3×3 shifted for energies, which are extrapolated from a Gaussian smearing of 0.2 eV. Each energy had a search for lower electronic states. rev-vdW-DF2's also tested for a magnet, and the other methods have spin only where it found one. In a bond or a structure the slab's atoms are marked (s) and the layer's (l), and z is from the slab's highest atom under the layer alone. Atoms count as bonded within 1.22 times the sum of their covalent radii plus 0.1 Å, and hollows of different stacking aren't told apart. Wavenumbers are with the slab held still, so by the reduced mass the stretch of a bond to one of its atoms is too low, by up to about half where that atom is much the lighter. The layer is held still too, so the stretch of a heavy atom's bond to one of its light atoms can be several times too low. The layer's copies are spectators, and whatever the equation names is added to them. Every structure has that same count, which stay whole on the slab but are arranged anew, and its energy is taken against the layer alone, as its own search arranged it, which needn't be the lowest way. What is added can squeeze the spectators into the rest of a small cell, which can cost more than on a wide face at this coverage. Only a metal atom that is added, bare or in a complex, may bond to spectators, and not if one of its ligands is their like. Any other bond to one counts as another species, and so as another step. Whether such a layer would form, or last at a process's temperature, isn't tested here.", "the_layer_alone_in_rev-vdW-DF2": {"copies_by_their_bonds": {"Cl to 3 Ru": 4, "Cl to 2 Ru": 2}}, "known_errors": ["Against 9 binding energies of H, O and small molecules on Ru, Rh and Ir, derived from measurements, the mean absolute error was 0.33 eV (29% of the mean size) in rev-vdW-DF2, 0.49 (43%) in r²SCAN+rVV10, 0.33 (29%) in optB88-vdW and 0.29 (25%) in RPBE. In rev-vdW-DF2, all of them were too strong. RPBE's error is mostly that of NH₃ and two alkanes, which it binds too weakly or not at all. In rev-vdW-DF2, 7 differences between them of over 0.2 eV (0.61 on average) were 25% off, and 100% had the right sign. So rev-vdW-DF2 missed our pass mark (0.2 eV and 25%, with differences under 50% off and 85% right in sign). Trends between faces are barely tested. No measured case had a halogen, a precursor or a large ligand, or was on Mo or a compound.", "That check is of clean faces. Among spectators only two values were checked, water's binding among O on Ru and CO's barrier to burning among O on Rh (with 0.44 of a layer, against the measured 0.5), and the mean absolute error was 0.18 eV (20% of the mean size) in rev-vdW-DF2, 0.33 (37%) in r²SCAN+rVV10, 0.18 (21%) in optB88-vdW and 0.27 (30%) in RPBE. These are too few for a pass.", "A lower arrangement may exist. A fragment that is no step's reactant has seldom had such a start.", "Of 161 random states and tops on covered faces, a search twice as long from another seed found one lower by over 0.1 eV for 29 (18%), by 1.12 eV at most, and only a higher one for 25. It found one for 1 of the 2 that had none.", "In 14 random cases with no spin in the narrower cells, VASP's r²SCAN+rVV10 gave the saddles' heights over their two ends within 0.008 eV of this program's on average (1.0% of their mean size), and 0.04 eV at worst."], "search": "The learned potential PET-MAD relaxed 72 starts, and then 32 changes to the lowest. Some were set aside, as it broke up (5 starts). Another learned potential relaxed the lowest again. DFT relaxed 5 of the proposed structures.", "reaction": "CH4(g) + H2O(g) → CH3O* + 1.5 H2(g)", "its_energy_eV": {"covered": {"rev-vdW-DF2": 0.76, "r²SCAN+rVV10": 0.78, "optB88-vdW": 0.6, "RPBE": 1.66, "range": "1.06 eV, 112% of their mean size (0.18 eV without RPBE)", "signs": "agree"}, "clean": {"rev-vdW-DF2": 0.34, "r²SCAN+rVV10": 0.32, "optB88-vdW": 0.28, "RPBE": 1.18}}, "rise_from_the_clean_face_eV": {"rev-vdW-DF2": 0.41, "r²SCAN+rVV10": 0.46, "optB88-vdW": 0.32, "RPBE": 0.48, "range": "0.16 eV, 38% of their mean size (0.14 eV without RPBE)", "signs": "agree"}, "in_rev-vdW-DF2": {"bonded": "O to 3 Ru", "bonded_on_the_clean_face": "O to 3 Ru", "bonds_to_the_slab_Å": {"O5–Ru(s)": [2.1, 2.17, 2.19]}, "own_bonds_Å": {"C1–H2": 1.1, "C1–H3": 1.1, "C1–H4": 1.1, "C1–O5": 1.44}, "bader_charge_e": -0.43, "bader_charges_e": {"C1": 0.46, "H2": 0.04, "H3": 0.04, "H4": 0.04, "O5": -1.02}, "work_function_eV": {"the_layer_alone": 5.26, "with_it": 4.94}, "wavenumbers_cm-1": "103 124 163 271 326 348 956 1116 1122 1400 1419 1422 2931 3016 3019", "to_the_nearest_spectators_Å": ["H4–Cl(l) 3.35", "H3–Cl(l) 3.36", "C1–Cl(l) 3.38"], "structure_Å": "C1 0.00 0.00 2.92; H2 0.90 0.49 3.34; H3 -0.06 -1.04 3.28; H4 -0.90 0.56 3.21; O5 0.09 -0.01 1.49; Ru(s) 0.23 1.59 0.03; Ru(s) 1.57 -0.82 0.09; Ru(s) -1.15 -0.77 -0.02; Cl(l) -3.14 2.77 2.05; Cl(l) -1.11 -3.93 1.93; Cl(l) 2.57 -2.01 2.07"}, "run_times": ["a search for a fragment's layers with the learned potential PET-MAD (77 atoms): 969 s on 16 vCPUs (AMD EPYC).", "anneals by molecular dynamics, and relaxations with a learned potential, and not DFT (70 atoms): 92 s on one shared H100.", "relaxations with a learned potential, and not DFT, 2 runs (70 to 75 atoms): 1 to 3 s each on one shared H100.", "rev-vdW-DF2 relaxation of a slab in our DFT code, 9 runs (70 to 75 atoms): 33 to 251 s each on 16 vCPUs (AMD EPYC, Intel Xeon).", "rev-vdW-DF2 single point on a slab in our DFT code, with a search for lower electronic states, 3 runs (70 to 75 atoms): 41 to 257 s each on 16 vCPUs (AMD EPYC, Intel Xeon).", "a search for a fragment's poses with the learned potential PET-MAD (69 atoms): 95 s on 16 vCPUs (AMD EPYC).", "a search for a fragment's poses among spectators with the learned potential PET-MAD (75 atoms): 508 s on 16 vCPUs (Intel Xeon).", "r²SCAN+rVV10 single point on a slab in our DFT code, with a search for lower electronic states, 2 runs (70 to 75 atoms): 159 to 298 s each on 16 vCPUs (Intel Xeon).", "optB88-vdW single point on a slab in our DFT code, with a search for lower electronic states, 2 runs (70 to 75 atoms): 43 to 65 s each on 16 vCPUs (AMD EPYC, Intel Xeon).", "RPBE single point on a slab in our DFT code, with a search for lower electronic states, 2 runs (70 to 75 atoms): 26 to 75 s each on 16 vCPUs (AMD EPYC, Intel Xeon).", "rev-vdW-DF2 force constants of an adsorbate by finite differences in our DFT code (75 atoms): 698 s on 16 vCPUs (Intel Xeon)."]}